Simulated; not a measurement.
{"step": "RhO(CH2CHCH2)* → Rh(CH2CHCH2)* + O*", "face": "Rh(211)", "about": "Part of a network of reactions for the thermal atomic layer deposition of Rh on itself. The slab was cut from the crystal at rev-vdW-DF2's lattice (a = 3.811 Å), and is 8.4 Å thick, with its lowest 50% of atoms held. It has (111) terraces three atoms wide, between (100) steps. In rev-vdW-DF2's tests of this slab with Cl, CO and an adatom, a finer k-mesh than the energies' moved an energy of adsorption by up to 0.02 eV (1.3%), a wider cell (where the site was the same) by 0.006 eV (0.4%), and more held layers by 0.03 eV (1.7%), where the percentages are of those energies' mean size. The clean slab has no moment in rev-vdW-DF2, but r²SCAN+rVV10 has a magnetic state that is 2 meV an atom lower, which isn't used.", "method": "Plane-wave PAW DFT in our DFT code. rev-vdW-DF2 made the structures and vibrations, from starts that learned potentials proposed, and r²SCAN+rVV10, optB88-vdW and RPBE are single points on those structures. optB88-vdW is close kin to rev-vdW-DF2, so their agreement shows little, and RPBE has no dispersion, so it binds large fragments too weakly. A star marks what is adsorbed. Each fragment is alone in its cell on a clean face, where a film that grows is crowded and rough. Energies are electronic, with no zero-point energy unless they say so. The slab is Rh72, with its lowest 36 atoms held, in a cell of 1.07 nm² by 25 Å, with a dipole correction. Its k-mesh is 2×2 shifted for structures and 3×3 for energies, which are extrapolated from a Gaussian smearing of 0.2 eV. Each energy had a search for lower electronic states. rev-vdW-DF2's also tested for a magnet, and the other methods have spin only where it found one. Wavenumbers are with the slab held still, so by the reduced mass the stretch of a bond to one of its atoms is too low, by up to about half where that atom is much the lighter. Reactants and products are each at their lowest found, and apart, from runs that aren't among those timed here. Atoms count as bonded within 1.22 times the sum of their covalent radii plus 0.1 Å, and hollows of different stacking aren't told apart.", "search": "The learned potential PET-MAD began 18 scans and 40 guesses with the bonds half made, and refined the lowest, which it also tried at 24 other places. Another learned potential climbed from 32 copies of the lowest tops. DFT tried 4 of the lowest paths, and a lower one may exist. Moves between sites and conformers are taken to be faster than the step. One calculator jumped between all these structures, which is the likely cause of any warning on its trajectory's energy.", "known_errors": ["Against 15 barriers of small molecules on Ru, Rh, Ir and NiAl, derived from measurements (three are those of functionals that match molecular beams, one of them RPBE), the mean absolute error was 0.41 eV (46% of the mean size) in rev-vdW-DF2, 0.50 (55%) in r²SCAN+rVV10, 0.35 (39%) in optB88-vdW and 0.16 (18%) in RPBE. On average rev-vdW-DF2 put the 7 from the gas 0.56 eV (77%) too low, the 5 splittings on the surface 0.29 eV (31%) too low and the 3 recombinations 0.28 eV (22%) too high. In rev-vdW-DF2, 29 differences between them of over 0.2 eV (0.87 on average) were 58% off, and 86% had the right sign. So rev-vdW-DF2 missed our pass mark (0.2 eV and 25%, with differences under 50% off and 85% right in sign). RPBE met it. Trends between faces are barely tested. No measured case had a halogen, a precursor or a large ligand, or was on Mo or a silicide.", "In all 26 whole reactions that were checked against tabulated enthalpies (of metal halides, carbonyls and RuO₄), all four methods put the way from the gaseous precursor to the film too far uphill, by a mean 1.6 to 1.9 eV a molecule (47% to 57% of the mean size). Their spread doesn't show this error, and how it's shared among the steps is unknown.", "A random 162 steps were searched again on PET-MAD alone, about three times as hard and from another seed. In rev-vdW-DF2 its top was over 0.1 eV lower (about 14% of a typical barrier) in 24, and that much higher in 11. Only 10 of the lower ones were converged saddles that lead to the products, and those were at most 0.5 eV lower.", "As a test of the program alone, VASP made r²SCAN+rVV10 single points on the same structures for 1099 steps of smaller fragments without spin. Its barriers differed from our DFT code's by a mean 0.004 eV (0.6% of their mean size), and by at most 0.03."], "outcome": "The top is a saddle that was converged on DFT's forces, with a negative curvature along its mode. DFT relaxations from its two sides gave the structures before and after it. Those could stop at 0.05 eV/Å, so either may be a shelf and no true minimum.", "top_above_the_reactants_eV": {"rev-vdW-DF2": 0.48, "r²SCAN+rVV10": 0.58, "optB88-vdW": 0.37, "RPBE": 0.33, "range": "0.25 eV, 57% of their mean size (0.21 eV without RPBE)"}, "reaction_energy_eV": {"rev-vdW-DF2": -0.12, "r²SCAN+rVV10": -0.03, "optB88-vdW": -0.19, "RPBE": -0.34, "range": "0.31 eV, 182% of their mean size (0.16 eV without RPBE)", "signs": "too near zero to tell"}, "rates": {"about": "By transition-state theory, at kT/h over the highest in free energy of the top and the two sides, with no tunnelling, diffusion or count of equivalent paths. Where two fragments meet, a constant is per site, and is to be multiplied by both coverages. The adsorbate's atoms vibrate harmonically on a rigid slab, with imaginary modes and those under 50 cm⁻¹ raised to that, which understates the entropy of what is loosely bound.", "°C": [200, 300, 400], "forward": {"rev-vdW-DF2_zero_point_change_to_the_top_eV": 0.0, "rev-vdW-DF2_prefactor_over_the_top_at_300_°C_per_s": "1.8e+13", "log10_rate_constant_per_s": {"rev-vdW-DF2": [8.1, 9.0, 9.7], "r²SCAN+rVV10": [7.0, 8.1, 8.9], "optB88-vdW": [9.2, 10.0, 10.5], "RPBE": [9.7, 10.4, 10.8], "range": [2.7, 2.3, 1.9], "range_without_RPBE": [2.2, 1.9, 1.6]}}, "backward": {"rev-vdW-DF2_zero_point_change_to_the_top_eV": -0.02, "rev-vdW-DF2_prefactor_over_the_top_at_300_°C_per_s": "2.6e+12", "log10_rate_constant_per_s": {"rev-vdW-DF2": [6.3, 7.4, 8.1], "r²SCAN+rVV10": [6.1, 7.2, 8.0], "optB88-vdW": [6.6, 7.7, 8.4], "RPBE": [5.6, 6.8, 7.6], "range": [1.0, 0.9, 0.8], "range_without_RPBE": [0.5, 0.5, 0.4]}}}, "in_rev-vdW-DF2": {"apart": {"RhO(CH2CHCH2)*": "Rh to 5 Rh; C to 2 Rh; H to 1 Rh; C to 1 Rh (×2); O to 2 Rh", "Rh(CH2CHCH2)*": "Rh to 5 Rh; C to 1 Rh (×2); C to 2 Rh", "O*": "O to 2 Rh"}, "along_the_path": {"before": {"eV_against_the_top_on_the_structures_mesh": -0.05, "parting_Rh1–O10_Å": 2.1, "bonded": "Rh to 5 Rh; C to 1 Rh; O to 2 Rh"}, "top": {"eV_against_the_top_on_the_structures_mesh": 0.0, "parting_Rh1–O10_Å": 2.4, "bonded": "Rh to 5 Rh; C to 1 Rh; O to 2 Rh"}, "after": {"eV_against_the_top_on_the_structures_mesh": -0.14, "parting_Rh1–O10_Å": 3.02, "bonded": "Rh to 5 Rh; C to 2 Rh; H to 1 Rh; O to 3 Rh"}}, "at_the_top": {"bonds_to_the_slab_Å": {"Rh1–Rh(s)": [2.59, 2.64, 2.65, 2.67, 2.68], "C2–Rh(s)": [2.1], "O10–Rh(s)": [1.99, 2.02]}, "own_bonds_Å": {"Rh1–C5": 2.24, "C2–C5": 1.47, "Rh1–C7": 2.13, "C5–C7": 1.41}, "bader_charge_e": -0.67, "bader_charges_e": {"Rh1": 0.25, "C2": -0.15, "C5": -0.06, "C7": -0.11, "O10": -0.79}, "work_function_eV": {"clean": 5.15, "with_it": 4.73}, "d_band_centre_of_the_bonded_atoms_when_clean_eV": -1.78, "largest_move_of_a_slab_atom_Å": 0.12, "wavenumbers_cm-1": "142i 66 95 125 138 149 168 317 336 390 414 462 467 616 693 871 893 919 945 1069 1148 1205 1300 1386 1459 2542 2976 3010 3021 3097", "structure_Å": "Rh1 0.00 0.00 0.81; C2 0.81 -2.79 1.87; H3 0.04 -3.20 2.54; H4 1.72 -3.47 1.90; C5 1.18 -1.39 2.11; H6 2.22 -1.12 1.87; C7 0.40 -0.47 2.85; H8 0.88 0.41 3.29; H9 -0.52 -0.81 3.33; O10 0.37 2.37 0.84; Rh(s) -0.99 0.82 -1.44; Rh(s) 1.16 -0.87 -1.42; Rh(s) 1.50 1.66 -0.64; Rh(s) -2.36 -0.88 0.02; Rh(s) -0.27 -2.57 0.09; Rh(s) -0.64 3.35 -0.61"}}, "run_times": ["a search for a fragment's poses with the learned potential PET-MAD (82 atoms): 625 s on 16 vCPUs (AMD EPYC).", "a search for a step's saddles with the learned potential PET-MAD (82 atoms): 434 s on 16 vCPUs (AMD EPYC).", "rev-vdW-DF2 search for a saddle and its ends in our DFT code, with the learned potential PET-MAD choosing the steps, 2 runs (82 atoms): 362 to 1,062 s each on 16 vCPUs (AMD EPYC).", "rev-vdW-DF2 relaxation of a slab in our DFT code (72 atoms): 34 s on 16 vCPUs (AMD EPYC).", "rev-vdW-DF2 single point on a slab in our DFT code, with a search for lower electronic states, 3 runs (72 to 82 atoms): 25 to 363 s each on 16 vCPUs (AMD EPYC).", "r²SCAN+rVV10 single point on a slab in our DFT code, with a search for lower electronic states, 2 runs (72 to 82 atoms): 122 to 280 s each on 16 vCPUs (AMD EPYC, Intel Xeon).", "optB88-vdW single point on a slab in our DFT code, with a search for lower electronic states, 2 runs (72 to 82 atoms): 38 to 86 s each on 16 vCPUs (AMD EPYC, Intel Xeon).", "RPBE single point on a slab in our DFT code, with a search for lower electronic states, 2 runs (72 to 82 atoms): 29 to 56 s each on 16 vCPUs (AMD EPYC).", "searches for saddles and their ends with a learned potential, and not DFT (82 atoms): 30 s on one shared H100.", "rev-vdW-DF2 force constants of an adsorbate by finite differences in our DFT code, 2 runs (82 atoms): 576 to 1,180 s each on 16 vCPUs (AMD EPYC)."]}